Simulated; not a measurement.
{"material": "amorphous Si₅₉N₄₁ at 2.426 g/cm³", "family": "covalent amorphous films", "design": {"base": "Si", "second": "N", "second_percent": 41, "third": null, "third_percent": 0, "fourth": null, "fourth_percent": 0, "packing": 88}, "nominal_atomic_percent": {"N": 41.0, "Si": 59.0}, "method": "One cell of this glass, which learned potentials quenched from the melt and DFT then relaxed. One cell's values scatter about the glass's. Springs hindered gas molecules from forming while it was hot, and where there is Si they also hinder any O from bonding to C or H. The density is an input. So fast a quench leaves far more dangling bonds than a real film has, and the composition may really crystallise or unmix. VASP then calculated the cells in r²SCAN+rVV10 at one k-point, without spin. A cell counts as relaxed if no force is over 0.15 eV/Å. A learned potential proposes how the ions follow a strain or a field, and directions in which it slides are pinned. That can leave one cell's modulus a fifth too high. The moduli are Voigt's averages, an upper bound. Neighbours are counted within 0.4 Å of the sum of their covalent radii but not across four-membered rings, and their means are over the atoms other than hydrogen. The mean bond length averages each kind of bond's median, and leaves out bonds to hydrogen. The formation energy is from the elements' crystals and molecules, whose runs had their own cutoff and k-meshes, with no correction. The electrons' responses are plain r²SCAN's. The spectrum is of independent electrons on a finer mesh, with the empty bands raised by HSE06's shift. The index is at 633 nm, from ε∞ in a finite field, with that spectrum's dispersion. A defect's absorption can pull a cell's index below √ε∞.", "check_against_measurements": {"summary": "Against measurements on deposited films, at their measured densities, this method's mean error, and its root-mean-square error in a change, were: Young's modulus 15% high and 31% (9 cases, and 4 with no value); index 31% high and 76% (10 cases, and 7 with no value); dielectric constant κ 4% low and 23% (13 cases, and 1 with no value). Over amorphous materials of all sorts, they were 1% high and 2% for 50 bond lengths, and 1% high and 13% for 53 coordination numbers. The index did no better than predicting no change. No formation energy or thermal conductivity was compared.", "properties": {"Young's modulus": {"bar": "missed, with an error in a change of 31%, against a bar of 22% and 143% for predicting no change", "least_change_taken_as_resolved": "37%"}, "dielectric constant κ": {"bar": "missed, with an error in a change of 23%, against a bar of 15% and 40% for predicting no change", "least_change_taken_as_resolved": "27%"}, "mean bond length": {"bar": "missed, with an error in a change of 2.7% among films, against a bar of 2% and 22% for predicting no change", "least_change_taken_as_resolved": "4%"}, "mean coordination number": {"bar": "missed, with an error in a change of 13% (15% among films), against a bar of 10% and 69% for predicting no change", "least_change_taken_as_resolved": "17%"}}, "failed": {"refractive index": "an error in a change of 76%, against a bar of 3.5% and 18% for predicting no change"}}, "atoms_in_the_cell": {"N": 40, "Si": 58}, "density_g_per_cm3": 2.426, "youngs_modulus_gpa": 163.818, "mean_coordination": 3.571, "mean_bond_length_angstrom": 1.958, "formation_energy_ev_per_atom": -0.602, "pressure_gpa": -4.444, "bulk_modulus_gpa": 90.143, "shear_modulus_gpa": 68.422, "hse06_gap_between_levels_at_gamma_ev": 0.754, "failures": ["It gave no response to a field. Its ε∞ was very uneven or far too large, as a level in the gap can make it, and is left out."], "structure_from_the_learned_potential": {"cubic_cell_side_angstrom": 11.443, "positions_angstrom": {"N": [[7.565, 10.578, 9.731], [4.804, 9.938, 10.028], [2.258, 7.218, 5.921], [10.138, 7.247, 8.709], [3.762, 7.045, 1.786], [3.0, 1.529, 0.37], [5.223, 2.519, 1.489], [2.623, 8.285, 10.743], [6.622, 8.213, 1.557], [2.959, 9.31, 7.734], [6.982, 4.002, 0.319], [4.241, 3.761, 10.656], [4.442, 7.356, 8.864], [5.614, 6.302, 11.143], [0.149, 6.81, 11.095], [4.397, 10.771, 5.83], [5.673, 10.344, 3.441], [10.095, 10.614, 5.162], [1.295, 8.639, 1.57], [4.11, 9.64, 1.272], [3.18, 8.904, 3.746], [8.767, 7.176, 11.262], [5.933, 9.558, 7.671], [6.296, 4.944, 9.082], [5.685, 5.302, 2.388], [0.2, 8.88, 6.925], [6.395, 11.075, 0.843], [1.592, 10.724, 5.52], [7.294, 11.072, 5.817], [5.45, 1.224, 10.204], [7.118, 3.182, 3.377], [10.988, 10.698, 2.542], [8.887, 9.542, 7.528], [7.27, 7.705, 9.048], [9.757, 4.823, 0.834], [1.531, 7.069, 8.664], [9.992, 7.836, 1.879], [8.244, 11.413, 3.11], [0.39, 8.554, 4.146], [8.77, 9.98, 0.722]], "Si": [[11.29, 8.888, 2.552], [0.972, 0.577, 9.439], [0.099, 6.391, 9.34], [0.618, 4.079, 8.949], [2.41, 2.292, 5.818], [10.542, 2.586, 3.876], [8.22, 4.687, 9.013], [10.808, 3.564, 1.535], [2.933, 6.925, 9.692], [0.167, 9.711, 5.419], [3.035, 8.574, 2.075], [6.066, 11.071, 10.556], [10.161, 6.55, 0.644], [2.061, 0.122, 11.426], [9.939, 0.086, 3.664], [10.73, 2.157, 9.477], [5.098, 1.466, 8.443], [2.635, 4.606, 10.483], [8.398, 3.259, 4.533], [5.814, 11.029, 6.786], [1.575, 4.441, 1.241], [0.134, 2.973, 6.225], [0.989, 8.344, 11.324], [8.143, 3.419, 6.94], [10.406, 8.843, 8.079], [5.941, 2.16, 4.361], [1.983, 7.742, 4.404], [4.487, 9.063, 8.505], [8.931, 10.915, 6.427], [4.413, 4.756, 3.575], [8.394, 8.331, 1.064], [11.248, 10.013, 9.898], [4.157, 2.469, 2.9], [5.725, 4.628, 10.748], [6.85, 11.418, 4.166], [2.86, 10.715, 6.73], [8.617, 3.874, 11.243], [2.254, 0.36, 4.218], [1.028, 0.168, 2.177], [2.766, 1.21, 7.922], [6.357, 3.762, 1.914], [2.145, 2.247, 1.745], [9.563, 1.743, 0.169], [5.453, 6.755, 1.396], [8.049, 11.4, 1.383], [1.756, 8.039, 7.24], [2.674, 6.032, 2.804], [4.519, 2.175, 11.381], [7.426, 9.337, 8.481], [9.103, 10.706, 10.635], [4.087, 10.336, 4.177], [5.885, 3.604, 7.687], [3.49, 9.745, 11.112], [9.764, 1.681, 7.319], [5.901, 6.75, 9.486], [4.551, 3.652, 5.719], [5.74, 9.77, 1.794], [8.692, 6.87, 9.569]]}}, "structure_relaxed_by_dft": {"cubic_cell_side_angstrom": 11.443, "positions_angstrom": {"N": [[7.574, 10.596, 9.723], [4.806, 9.947, 10.044], [2.274, 7.227, 5.932], [10.155, 7.211, 8.701], [3.772, 7.051, 1.783], [2.982, 1.549, 0.364], [5.187, 2.525, 1.503], [2.623, 8.308, 10.738], [6.629, 8.221, 1.546], [2.961, 9.332, 7.747], [6.982, 3.974, 0.312], [4.241, 3.779, 10.678], [4.447, 7.367, 8.878], [5.644, 6.301, 11.135], [0.154, 6.83, 11.092], [4.394, 10.789, 5.849], [5.665, 10.347, 3.456], [10.102, 10.617, 5.164], [1.303, 8.635, 1.567], [4.108, 9.646, 1.278], [3.189, 8.915, 3.757], [8.785, 7.175, 11.249], [5.939, 9.567, 7.688], [6.306, 4.927, 9.065], [5.67, 5.295, 2.362], [0.209, 8.875, 6.922], [6.397, 11.075, 0.844], [1.603, 10.722, 5.521], [7.297, 11.081, 5.845], [5.437, 1.228, 10.205], [7.084, 3.178, 3.389], [10.987, 10.663, 2.512], [8.905, 9.531, 7.54], [7.282, 7.707, 9.05], [9.776, 4.79, 0.791], [1.549, 7.08, 8.672], [9.999, 7.835, 1.868], [8.231, 11.345, 3.129], [0.411, 8.558, 4.144], [8.775, 9.996, 0.698]], "Si": [[11.306, 8.87, 2.55], [0.96, 0.559, 9.461], [0.125, 6.37, 9.344], [0.714, 4.081, 9.067], [2.317, 2.33, 5.827], [10.476, 2.428, 3.778], [8.218, 4.679, 9.003], [10.797, 3.512, 1.518], [2.946, 6.935, 9.714], [0.176, 9.713, 5.419], [3.035, 8.576, 2.084], [6.074, 11.076, 10.558], [10.172, 6.538, 0.639], [2.05, 0.133, 0.004], [9.932, 0.04, 3.635], [10.788, 2.209, 9.424], [5.071, 1.471, 8.451], [2.65, 4.636, 10.572], [8.373, 3.171, 4.541], [5.808, 11.043, 6.811], [1.583, 4.476, 1.302], [11.397, 2.967, 5.937], [0.986, 8.365, 11.322], [8.186, 3.451, 6.919], [10.423, 8.818, 8.086], [5.931, 2.139, 4.387], [2.002, 7.753, 4.416], [4.493, 9.075, 8.52], [8.951, 10.931, 6.458], [4.413, 4.767, 3.581], [8.404, 8.341, 1.042], [11.248, 9.99, 9.895], [4.138, 2.478, 2.926], [5.737, 4.626, 10.749], [6.849, 11.414, 4.186], [2.857, 10.74, 6.747], [8.614, 3.847, 11.21], [2.249, 0.371, 4.226], [1.009, 0.177, 2.195], [2.721, 1.246, 7.937], [6.344, 3.751, 1.911], [2.127, 2.264, 1.741], [9.511, 1.707, 0.154], [5.463, 6.764, 1.384], [8.044, 11.407, 1.399], [1.772, 8.052, 7.251], [2.684, 6.05, 2.801], [4.509, 2.18, 11.387], [7.438, 9.342, 8.484], [9.132, 10.717, 10.607], [4.082, 10.35, 4.19], [5.898, 3.597, 7.665], [3.484, 9.764, 11.121], [9.781, 1.706, 7.291], [5.909, 6.755, 9.48], [4.518, 3.66, 5.714], [5.738, 9.775, 1.803], [8.699, 6.856, 9.559]]}}, "run_times": ["melt and quenches on learned NEPs in LAMMPS, and an anneal on PET-MAD-S 1.6, 6 runs (98 to 102 atoms): 4,215 to 4,515 s each on 4 vCPUs (AMD EPYC).", "r²SCAN+rVV10 relaxation in VASP, 6 runs (98 to 102 atoms): 617 to 1,578 s each on 16 vCPUs (AMD EPYC).", "r²SCAN response to a field in VASP, 4 runs (98 to 102 atoms): 1,292 to 3,558 s each on 16 vCPUs (AMD EPYC).", "r²SCAN response to a field in VASP (again, by damped steps, as the Born charges had missed their sum rule), 3 runs (98 to 102 atoms): 4,679 to 12,824 s each on 16 vCPUs (AMD EPYC, Intel Xeon).", "r²SCAN+rVV10 force constants in VASP, 4 runs (98 to 102 atoms): 575 to 1,578 s each on 16 vCPUs (AMD EPYC, Intel Xeon).", "r²SCAN+rVV10 elastic constants in VASP, 6 runs (98 to 102 atoms): 878 to 1,919 s each on 16 vCPUs (AMD EPYC, Intel Xeon).", "HSE06 levels in VASP, 4 runs (98 to 102 atoms): 87 to 194 s each on 16 vCPUs (AMD EPYC, Intel Xeon).", "r²SCAN optical spectrum in VASP, 4 runs (98 to 102 atoms): 444 to 1,291 s each on 16 vCPUs (AMD EPYC)."]}